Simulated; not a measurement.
{"formula": "SrCo2O4", "space_group": "Pmmn", "property": "electric field gradients and quadrupole couplings", "method": {"name": "r²SCAN+U (U = 2.3 eV on Co)", "program": "dft", "known_error": "In our tests on 74 crystals, none a known magnet or with a U, 83 quadrupole couplings lay typically 10% from the measured ones, but small ones can be far off, and in four salts with nearly degenerate d orbitals Fe's Mössbauer splittings were mostly 1.6 to 3 times too large."}, "notes": ["The gradients are for atoms at rest. Vzz is the tensor's principal value of largest size. A coupling is the size of eQVzz/h, for the isotope's tabulated quadrupole moment Q (Stone, IAEA, INDC(NDS)-0833, 2021). A site's number counts its element's sites in the structure's order.", "The remaining notes are on the crystal's structure and ground state.", "In a compound of low-spin Fe, Co or Ni without moments, the gap in r²SCAN+U can be too wide as well as too narrow."], "caution": "Some of these results are doubtful; see the notes after them.", "structure": {"origin_choice": 2, "cell": {"a": 5.697, "b": 11.413, "c": 4.946}, "sites": [["Sr", "2a", 0.25, 0.25, 0.1351], ["Sr", "2b", 0.25, 0.75, 0.4558], ["Co", "4c", 0, 0, 0], ["Co", "4e", 0.25, 0.0033, 0.5004], ["O", "4e", 0.25, 0.0876, 0.8295], ["O", "4e", 0.25, 0.5836, 0.1653], ["O", "8g", 0.0021, 0.5894, 0.6656]], "relaxed_in": "r²SCAN+U (U = 2.3 eV on Co)", "starting_structure": "a guess, made by putting other elements into another crystal's structure, and relaxing or resizing it with learned potentials"}, "values": {"sites": {"Sr1": {"Vzz_1e21_V_per_m2": -15.3, "asymmetry": 0.43, "isotope": "87Sr", "quadrupole_coupling_size_MHz": 113, "highest_NQR_line_MHz": 18.5}, "Sr2": {"Vzz_1e21_V_per_m2": -17.2, "asymmetry": 0.46, "isotope": "87Sr", "quadrupole_coupling_size_MHz": 127, "highest_NQR_line_MHz": 20.8}, "Co1": {"Vzz_1e21_V_per_m2": -3.01, "asymmetry": 0.84, "Vzz_axis": "towards a neighbouring O", "isotope": "59Co", "quadrupole_coupling_size_MHz": 30.6, "highest_NQR_line_MHz": 6.06}, "Co2": {"Vzz_1e21_V_per_m2": -2.59, "asymmetry": 0.02, "Vzz_axis": "towards a neighbouring O", "isotope": "59Co", "quadrupole_coupling_size_MHz": 26.3, "highest_NQR_line_MHz": 5.64}, "O1": {"Vzz_1e21_V_per_m2": -3.11, "asymmetry": 0.03, "isotope": "17O", "quadrupole_coupling_size_MHz": 1.93, "highest_NQR_line_MHz": 0.578}, "O2": {"Vzz_1e21_V_per_m2": -3.2, "asymmetry": 0.16, "isotope": "17O", "quadrupole_coupling_size_MHz": 1.98, "highest_NQR_line_MHz": 0.591}, "O3": {"Vzz_1e21_V_per_m2": -1.94, "asymmetry": 0.22, "isotope": "17O", "quadrupole_coupling_size_MHz": 1.2, "highest_NQR_line_MHz": 0.356}}}, "ground_state": {"method": "r²SCAN+U", "program": "dft", "energy_above_hull_meV_per_atom": 0, "magnetic_order": "none"}, "notes_on_the_results": {"notes": ["By Löwdin's projections, Co1's d orbitals hold 7.28 electrons, and dxy + dx²−y² − (dxz + dyz)/2 − dz² is −0.04, with z along the axis of Vzz; Co2's d orbitals hold 7.29 electrons, and dxy + dx²−y² − (dxz + dyz)/2 − dz² is −0.04, with z along the axis of Vzz. These counts move charge from anions to cations, so they compare only between sites with like neighbours, and to about 0.03 electron. A positive imbalance makes Vzz more positive, but uneven p orbitals, which aren't counted, often outweigh it.", "Where the asymmetry is near 1, Vzz's sign and axis say little."]}, "run_times": {"this_property": ["r²SCAN+U single point with electric field gradients (28 atoms, 120 k-points): 22 s on 16 vCPUs (AMD EPYC).", "r²SCAN+U single point (28 atoms, 120 k-points): 30 s on 16 vCPUs (AMD EPYC).", "Together these used 14 vCPU-minutes."]}}